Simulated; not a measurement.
{"formula": "AgFeF4", "space_group": "Pmna", "property": "dielectric response", "method": {"name": "r²SCAN+U (U = 2.5 eV on Fe) finite displacements for the vibrations and the Born charges, by forces and Berry phases, and HSE06 perturbation theory for the electronic permittivity, at 0 K, in its magnetic order", "program": "dft", "known_error": "In our tests of this method on magnetic insulators in which HSE06 gave a value, most of them with a U, the electronic permittivity was typically 5% from the measured one (12 crystals, whose mean errors reached 10%), and the static one typically 7% (15, many measured at room temperature, whose mean errors reached 21%)."}, "notes": ["Perturbation theory here doesn't take r²SCAN with spin, so the electronic permittivity is HSE06's, on the same structure.", "The indices and the reflectance, at normal incidence, hold well below the gap and above the vibrations, and the polarisability is by Clausius and Mossotti's relation. A single permittivity is a mean over directions, and the single index and the reflectance follow from the mean electronic permittivity. The principal indices are listed lowest first, and the birefringence is their spread.", "Tensors have x along a and y in the plane of a and b, and a Born tensor is that of the atom at its site's listed position, with a row for each direction of the field. An element's sites are numbered in the structure's order.", "The listed frequencies are harmonic, at Γ and transverse, with each degenerate set given once, and a negative one is imaginary. Stability away from Γ wasn't calculated.", "The remaining notes are on the crystal's structure and ground state.", "In our tests on five chlorides and bromides, the gap in r²SCAN with a U was up to 1.5 eV too narrow. We have tested no fluoride, whose gap may be several eV too narrow.", "r²SCAN+U can choose the wrong magnetic order, or give one to a crystal that really has none."], "values": {"static_permittivity": null, "electronic_permittivity": 2.76, "ionic_permittivity": null, "refractive_index": 1.66, "principal_refractive_indices": [1.617, 1.675, 1.69], "birefringence": 0.073, "reflectance_below_the_gap": 0.062, "electronic_polarisability_Å3_per_formula_unit": 7.16, "static_permittivity_tensor": null, "electronic_permittivity_tensor": [[2.61, 0, 0], [0, 2.86, 0], [0, 0, 2.8]], "born_charges_e": [{"site": "Ag", "mean": 1.3, "tensor": [[1.17, 0, 0], [0, 1.36, -0.29], [0, -0.2, 1.38]]}, {"site": "Fe", "mean": 3.7, "tensor": [[3.56, 0, 0], [0, 3.7, 0.17], [0, 0.2, 3.82]]}, {"site": "F1", "mean": -1.29, "tensor": [[-1.52, 0, 0.75], [0, -0.89, 0], [0.72, 0, -1.46]]}, {"site": "F2", "mean": -1.21, "tensor": [[-0.84, 0, 0], [0, -1.64, 0.5], [0, 0.62, -1.14]]}], "infrared_active_frequencies_cm-1": [-51, 33, 44, 99, 99, 117, 123, 178, 204, 230, 282, 295, 380, 454, 484, 538, 553], "permittivity_that_each_adds": null, "other_optical_frequencies_cm-1": [-62, 9, 124, 129, 169, 172, 209, 224, 265, 270, 284, 349, 412, 426, 515, 591], "highest_polar_longitudinal_frequency_cm-1": 648}, "structure": {"cell": {"a": 5.394, "b": 5.821, "c": 5.167}, "sites": [["Ag", "2a", 0, 0, 0], ["Fe", "2c", 0.5, 0.5, 0], ["F", "4g", 0.25, 0.3941, 0.25], ["F", "4h", 0, 0.2029, 0.6435]], "relaxed_in": "r²SCAN+U (U = 2.5 eV on Fe)", "starting_structure": "a calculated one from the Open Quantum Materials Database"}, "ground_state": {"method": "r²SCAN+U", "program": "dft", "energy_above_hull_meV_per_atom": 28, "magnetic_order": "antiferromagnetic"}, "notes_on_the_results": {"notes": ["The static permittivity is too unsure to count as a result. A vibration at Γ is imaginary, at 62i cm⁻¹, so in r²SCAN+U the crystal would distort, unless zero-point motion or heat holds it. The ions' response holds only at a minimum. Moving the atoms along the vibration at 62i cm⁻¹ would lower the space group to P2_1/c. From the electrons and the real vibrations alone, the static permittivity would be 8.66 along a, 13.6 along b and 10.2 along c, with a mean of 10.8. That leaves out a polar vibration that came out imaginary or at zero, so a real crystal's value may be far higher for a field along that vibration's dipole.", "The lowest optical vibration's kinetic energy is 100% F, and the highest one's 100% F.", "By site, the lowest vibration's kinetic energy is 74% F1 and 26% F2.", "The structure's symmetry forbids piezoelectricity.", "For comparison, the crystal was relaxed again and calculated wholly in PBEsol, with a U of 3.5 eV on Fe. Its volume there is the same. Its gap on the k-mesh is then 1.36 eV. That gives a mean electronic permittivity of 3.74 and no firm static one, with the lowest vibration at 50i cm⁻¹. That relaxation, and any run in PBEsol with phonons or Berry phases, count in this record's times, but not in its values."]}, "run_times": {"this_property": ["r²SCAN+U finite-difference Γ-point phonons with their ground state (12 atoms, 96 k-points, spin-polarised): 4.8 min on 16 vCPUs (Intel Xeon).", "r²SCAN+U single point with Berry-phase polarisation, 12 runs (12 atoms, 180 k-points, spin-polarised): 8 to 44 s each on 16 vCPUs, summing to 5.5 min.", "HSE06 single point (12 atoms, 36 k-points, spin-polarised): 28 s on 16 vCPUs (Intel Xeon).", "HSE06 DFPT permittivity and Born charges with their ground state (12 atoms, 36 k-points, further k-points of its own for the field's response, spin-polarised): 6.6 min on 16 vCPUs (Intel Xeon).", "PBEsol+U single point, 2 runs (12 atoms, spin-polarised): 16 s (54 k-points) and 43 s (240 k-points) on 4 vCPUs (Intel Xeon).", "PBEsol+U relaxation (12 atoms, 54 k-points, spin-polarised, 6 steps): 27 s on 4 vCPUs (Intel Xeon).", "PBEsol+U single point with band energies, 2 runs (12 atoms, 240 k-points, spin-polarised): 5 s (bands at 36 k-points) and 6 s (bands at 127 k-points) on 16 vCPUs (AMD EPYC).", "PBEsol+U DFPT Γ-point phonons, permittivity and Born charges with their ground state (12 atoms, 150 k-points, further k-points of its own for the field's response, spin-polarised): 1.7 min on 16 vCPUs (Intel Xeon).", "Together these used 5.2 vCPU-hours."]}}